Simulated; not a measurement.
{"series": "Crystals of M(C6H6)(CO)3 (C6H6 is c1ccccc1)", "what_changes": "the metal M, or the crystal's form", "about": "These values are gathered from the members' own records, and the series may have further members that aren't given here. A pair of members is compared in the methods that have both. The methods disagree on it if two put it in opposite orders, each by more than any stated margin, and it's otherwise too close to tell if one is within that margin. Signs are counted likewise. A percentage is null where the mean size is within the margin. Agreement between methods doesn't show that they're right.", "quantities": [{"quantity": "the static energy of sublimation, in kJ/mol", "methods_and_checks": ["Plane-wave PAW DFT in VASP 6.6.1, at 520 eV, without spin–orbit coupling. rev-vdW-DF2 relaxed the crystal, with its cell and in its starting symmetry unless a mode at Γ proved clearly unstable, and the free molecule. r²SCAN-D4, r²SCAN+rVV10 and, in all but the dearest crystals, PBE0-D4 are single points on those structures. The compound is taken to stay this crystal and to evaporate whole: melting, other crystal forms, the loss of a ligand and decomposition weren't calculated, so a value doesn't show that it can be sublimed. In a check against measurements, rev-vdW-DF2 met our marks for enthalpies and temperatures, but missed our mark for changes between like compounds. They're mostly halides, carbonyls, cyclopentadienyls and β-diketonates, with no amide or alkoxide. Some vibrations, single points and gases' shapes were redone after its first scores. On 69 measured crystals the enthalpy's mean error was 13% in rev-vdW-DF2, 13% in r²SCAN-D4, 19% in r²SCAN+rVV10 and 11% in PBE0-D4, with biases of +8%, +3%, +17% and +3%. Part of that is the measurements', as two of one compound differ by 13% on average, in the 39 that have several. In rev-vdW-DF2 the change between 92 like pairs was off by 14 kJ/mol (81% of its mean size), with the right sign in 40 of the 53 changes of 10 kJ/mol or more. On 29, the kelvins at which a measured pressure is reached were off by 8%, 12%, 8% and 12%, in that order of methods, and the pressures by a mean 1.0, 1.6, 1.0 and 1.7 powers of ten. For the 16 metal-organics, hypothetical packings included, log10 of the calculated pressure over the measured one averaged +1.2, +1.9, +0.1 and +2.4, and 9 M(acac)3's entropies of sublimation were 12 to 20% too high, which r²SCAN+rVV10's high enthalpies offset. Hypothetical packings were off by 24% in 25 enthalpies and 15% in 6 temperatures, in rev-vdW-DF2. The worst temperature, ZrBr4's, was off by -44%."], "members": [{"member": "Cr(C6H6)(CO)3 in P2_1/m, COD 4103814", "rev-vdW-DF2": 101.2, "r²SCAN-D4": 101.0, "r²SCAN+rVV10": 110.0, "PBE0-D4": 98.4}, {"member": "Mo(C6H6)(CO)3 in P2_1/m, COD 2100795", "note": "Free Mo(C6H6)(CO)3 has 1 mode under 15 cm⁻¹ in size. Unless it's only a group's turning, such a mode swings too far in the harmonic model, and each may overstate the pressure two to four times.", "rev-vdW-DF2": 108.4, "r²SCAN-D4": 107.4, "r²SCAN+rVV10": 119.3, "PBE0-D4": 105.1}, {"member": "W(C6H6)(CO)3 in P2_1/m, COD 2007227", "note": "Free W(C6H6)(CO)3 has 1 mode under 15 cm⁻¹ in size. Unless it's only a group's turning, such a mode swings too far in the harmonic model, and each may overstate the pressure two to four times.", "rev-vdW-DF2": 112.4, "r²SCAN-D4": 111.0, "r²SCAN+rVV10": 123.5, "PBE0-D4": 111.2}], "agreement": {"margin": 2.0, "all methods": {"on_each_member's_sign": {"agree": 3, "disagree": 0}, "on_each_pair's_order": {"agree": 3, "disagree": 0}}, "r²SCAN-D4 against rev-vdW-DF2": {"on_each_member's_sign": {"agree": 3, "disagree": 0}, "on_each_pair's_order": {"agree": 3, "disagree": 0}, "mean_difference": -0.867, "mean_absolute_difference_as_percent_of_the_mean_size": 0.8, "mean_absolute_difference_in_changes_between_members_as_percent_of_their_mean_size": 10.7}, "r²SCAN+rVV10 against rev-vdW-DF2": {"on_each_member's_sign": {"agree": 3, "disagree": 0}, "on_each_pair's_order": {"agree": 3, "disagree": 0}, "mean_difference": 10.3, "mean_absolute_difference_as_percent_of_the_mean_size": 9.6, "mean_absolute_difference_in_changes_between_members_as_percent_of_their_mean_size": 20.5}, "PBE0-D4 against rev-vdW-DF2": {"on_each_member's_sign": {"agree": 3, "disagree": 0}, "on_each_pair's_order": {"agree": 3, "disagree": 0}, "mean_difference": -2.43, "mean_absolute_difference_as_percent_of_the_mean_size": 2.3, "mean_absolute_difference_in_changes_between_members_as_percent_of_their_mean_size": 18.8}}}, {"quantity": "the temperature at which the crystal's vapour pressure is 133 Pa, in K", "methods_and_checks": ["Plane-wave PAW DFT in VASP 6.6.1, at 520 eV, without spin–orbit coupling. rev-vdW-DF2 relaxed the crystal, with its cell and in its starting symmetry unless a mode at Γ proved clearly unstable, and the free molecule. r²SCAN-D4, r²SCAN+rVV10 and, in all but the dearest crystals, PBE0-D4 are single points on those structures. The compound is taken to stay this crystal and to evaporate whole: melting, other crystal forms, the loss of a ligand and decomposition weren't calculated, so a value doesn't show that it can be sublimed. Every method shares rev-vdW-DF2's harmonic vibrations. The crystal has no thermal expansion or disorder, which overstates the entropy of sublimation and the pressure. The gas is ideal, with one conformer and any mirror image. Above its melting point the real pressure is the liquid's, which is lower. In a check against measurements, rev-vdW-DF2 met our marks for enthalpies and temperatures, but missed our mark for changes between like compounds. They're mostly halides, carbonyls, cyclopentadienyls and β-diketonates, with no amide or alkoxide. Some vibrations, single points and gases' shapes were redone after its first scores. On 69 measured crystals the enthalpy's mean error was 13% in rev-vdW-DF2, 13% in r²SCAN-D4, 19% in r²SCAN+rVV10 and 11% in PBE0-D4, with biases of +8%, +3%, +17% and +3%. Part of that is the measurements', as two of one compound differ by 13% on average, in the 39 that have several. In rev-vdW-DF2 the change between 92 like pairs was off by 14 kJ/mol (81% of its mean size), with the right sign in 40 of the 53 changes of 10 kJ/mol or more. On 29, the kelvins at which a measured pressure is reached were off by 8%, 12%, 8% and 12%, in that order of methods, and the pressures by a mean 1.0, 1.6, 1.0 and 1.7 powers of ten. For the 16 metal-organics, hypothetical packings included, log10 of the calculated pressure over the measured one averaged +1.2, +1.9, +0.1 and +2.4, and 9 M(acac)3's entropies of sublimation were 12 to 20% too high, which r²SCAN+rVV10's high enthalpies offset. Hypothetical packings were off by 24% in 25 enthalpies and 15% in 6 temperatures, in rev-vdW-DF2. The worst temperature, ZrBr4's, was off by -44%."], "members": [{"member": "Cr(C6H6)(CO)3 in P2_1/m, COD 4103814", "rev-vdW-DF2": 382.0, "r²SCAN-D4": 381.0, "r²SCAN+rVV10": 418.0, "PBE0-D4": 371.0}, {"member": "Mo(C6H6)(CO)3 in P2_1/m, COD 2100795", "note": "Free Mo(C6H6)(CO)3 has 1 mode under 15 cm⁻¹ in size. Unless it's only a group's turning, such a mode swings too far in the harmonic model, and each may overstate the pressure two to four times.", "rev-vdW-DF2": 401.0, "r²SCAN-D4": 397.0, "r²SCAN+rVV10": 445.0, "PBE0-D4": 387.0}, {"member": "W(C6H6)(CO)3 in P2_1/m, COD 2007227", "note": "Free W(C6H6)(CO)3 has 1 mode under 15 cm⁻¹ in size. Unless it's only a group's turning, such a mode swings too far in the harmonic model, and each may overstate the pressure two to four times.", "rev-vdW-DF2": 416.0, "r²SCAN-D4": 411.0, "r²SCAN+rVV10": 461.0, "PBE0-D4": 411.0}], "agreement": {"margin": 5.0, "all methods": {"on_each_member's_sign": {"agree": 3, "disagree": 0}, "on_each_pair's_order": {"agree": 3, "disagree": 0}}, "r²SCAN-D4 against rev-vdW-DF2": {"on_each_member's_sign": {"agree": 3, "disagree": 0}, "on_each_pair's_order": {"agree": 3, "disagree": 0}, "mean_difference": -3.33, "mean_absolute_difference_as_percent_of_the_mean_size": 0.8, "mean_absolute_difference_in_changes_between_members_as_percent_of_their_mean_size": 11.8}, "r²SCAN+rVV10 against rev-vdW-DF2": {"on_each_member's_sign": {"agree": 3, "disagree": 0}, "on_each_pair's_order": {"agree": 3, "disagree": 0}, "mean_difference": 41.7, "mean_absolute_difference_as_percent_of_the_mean_size": 10.4, "mean_absolute_difference_in_changes_between_members_as_percent_of_their_mean_size": 26.5}, "PBE0-D4 against rev-vdW-DF2": {"on_each_member's_sign": {"agree": 3, "disagree": 0}, "on_each_pair's_order": {"agree": 3, "disagree": 0}, "mean_difference": -10.0, "mean_absolute_difference_as_percent_of_the_mean_size": 2.5, "mean_absolute_difference_in_changes_between_members_as_percent_of_their_mean_size": 26.5}}}]}